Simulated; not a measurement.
{"formula": "La(SeO3)F", "space_group": "P-1", "property": "infrared spectrum", "method": {"name": "r²SCAN, from the harmonic vibrations at Γ and the Born charges", "program": "dft", "known_error": "In our tests of r²SCAN on 200 measured infrared and Raman lines of 41 crystals, half of the frequencies were within 1.6% and nine in ten within 7%, soft ones worst, but no intensity was compared with a measurement."}, "notes": ["By symmetry, the optical modes are 18Ag, seen in Raman spectra alone; and 15Au, seen in infrared spectra alone.", "Only a few kinds of bond are examined in naming a mode's motion, so it may also stretch others.", "The lines are at their harmonic, transverse frequencies. Stability away from Γ wasn't calculated. Intensities are areas, averaged over directions and for a mole of the formula as it's written. A relative one has the largest as 100, and is null where symmetry forbids the line. Only the main shares of the kinetic energy are given.", "The remaining notes are on the crystal's structure and ground state.", "The gap in r²SCAN is typically 20 to 30% too narrow, by our tests."], "caution": "The crystal's structure or ground state is in some doubt; see the notes after the results.", "values": {"infrared_active_lines": 15, "strongest_line_cm-1": 646, "its_intensity_km_per_mol": 994, "total_intensity_km_per_mol": 3604, "highest_polar_longitudinal_frequency_cm-1": 878, "lines": [{"frequency_cm-1": 37, "symmetry": "Ag", "relative_intensity": null, "raman_active": true, "kinetic_energy": "La 46%, Se 32%, O 16%"}, {"frequency_cm-1": 67, "symmetry": "Ag", "relative_intensity": null, "raman_active": true, "kinetic_energy": "Se 33%, La 30%, O 20%"}, {"frequency_cm-1": 73, "symmetry": "Ag", "relative_intensity": null, "raman_active": true, "kinetic_energy": "La 55%, F 20%"}, {"frequency_cm-1": 74, "symmetry": "Au", "relative_intensity": 3, "raman_active": false, "kinetic_energy": "F 46%, Se 25%, La 16%"}, {"frequency_cm-1": 76, "symmetry": "Ag", "relative_intensity": null, "raman_active": true, "kinetic_energy": "F 39%, O 35%"}, {"frequency_cm-1": 91, "symmetry": "Ag", "relative_intensity": null, "raman_active": true, "kinetic_energy": "Se 33%, O 29%, F 20%"}, {"frequency_cm-1": 99, "symmetry": "Au", "relative_intensity": 2, "raman_active": false, "kinetic_energy": "F 63%, Se 17%"}, {"frequency_cm-1": 107, "symmetry": "Au", "relative_intensity": 3, "raman_active": false, "kinetic_energy": "F 47%, O 25%, La 15%"}, {"frequency_cm-1": 116, "symmetry": "Ag", "relative_intensity": null, "raman_active": true, "kinetic_energy": "O 35%, F 29%, La 22%"}, {"frequency_cm-1": 119, "symmetry": "Au", "relative_intensity": 1, "raman_active": false, "kinetic_energy": "O 76%", "motion": "turns SeO₃ groups"}, {"frequency_cm-1": 124, "symmetry": "Ag", "relative_intensity": null, "raman_active": true, "kinetic_energy": "F 54%, O 22%"}, {"frequency_cm-1": 145, "symmetry": "Au", "relative_intensity": 13, "raman_active": false, "kinetic_energy": "La 40%, O 28%, Se 22%"}, {"frequency_cm-1": 159, "symmetry": "Ag", "relative_intensity": null, "raman_active": true, "kinetic_energy": "O 35%, La 33%, Se 20%"}, {"frequency_cm-1": 172, "symmetry": "Au", "relative_intensity": 5, "raman_active": false, "kinetic_energy": "O 53%, La 19%, Se 16%", "motion": "turns SeO₃ groups"}, {"frequency_cm-1": 180, "symmetry": "Ag", "relative_intensity": null, "raman_active": true, "kinetic_energy": "La 43%, O 31%, Se 17%"}, {"frequency_cm-1": 203, "symmetry": "Au", "relative_intensity": 34, "raman_active": false, "kinetic_energy": "O 56%, La 32%", "motion": "stretches La–O"}, {"frequency_cm-1": 211, "symmetry": "Ag", "relative_intensity": null, "raman_active": true, "kinetic_energy": "O 70%, La 16%"}, {"frequency_cm-1": 228, "symmetry": "Ag", "relative_intensity": null, "raman_active": true, "kinetic_energy": "O 88%", "motion": "turns SeO₃ groups"}, {"frequency_cm-1": 243, "symmetry": "Au", "relative_intensity": 15, "raman_active": false, "kinetic_energy": "O 82%", "motion": "turns SeO₃ groups"}, {"frequency_cm-1": 319, "symmetry": "Au", "relative_intensity": 7, "raman_active": false, "kinetic_energy": "O 90%", "motion": "bends SeO₃ groups"}, {"frequency_cm-1": 334, "symmetry": "Au", "relative_intensity": 47, "raman_active": false, "kinetic_energy": "F 89%", "motion": "stretches La–F"}, {"frequency_cm-1": 334, "symmetry": "Ag", "relative_intensity": null, "raman_active": true, "kinetic_energy": "F 90%", "motion": "stretches La–F"}, {"frequency_cm-1": 358, "symmetry": "Ag", "relative_intensity": null, "raman_active": true, "kinetic_energy": "O 89%", "motion": "bends SeO₃ groups"}, {"frequency_cm-1": 419, "symmetry": "Ag", "relative_intensity": null, "raman_active": true, "kinetic_energy": "O 82%, Se 17%", "motion": "bends SeO₃ groups"}, {"frequency_cm-1": 427, "symmetry": "Au", "relative_intensity": 6, "raman_active": false, "kinetic_energy": "O 79%, Se 20%", "motion": "bends SeO₃ groups"}, {"frequency_cm-1": 455, "symmetry": "Ag", "relative_intensity": null, "raman_active": true, "kinetic_energy": "O 82%, Se 18%", "motion": "bends SeO₃ groups"}, {"frequency_cm-1": 465, "symmetry": "Au", "relative_intensity": 30, "raman_active": false, "kinetic_energy": "O 80%, Se 19%", "motion": "bends SeO₃ groups"}, {"frequency_cm-1": 646, "symmetry": "Au", "relative_intensity": 100, "raman_active": false, "kinetic_energy": "O 81%, Se 19%", "motion": "stretches Se–O antisymmetrically"}, {"frequency_cm-1": 691, "symmetry": "Ag", "relative_intensity": null, "raman_active": true, "kinetic_energy": "O 83%, Se 17%", "motion": "stretches Se–O antisymmetrically"}, {"frequency_cm-1": 751, "symmetry": "Ag", "relative_intensity": null, "raman_active": true, "kinetic_energy": "O 82%, Se 18%", "motion": "stretches Se–O antisymmetrically"}, {"frequency_cm-1": 757, "symmetry": "Au", "relative_intensity": 72, "raman_active": false, "kinetic_energy": "O 85%", "motion": "stretches Se–O antisymmetrically"}, {"frequency_cm-1": 835, "symmetry": "Au", "relative_intensity": 22, "raman_active": false, "kinetic_energy": "O 89%", "motion": "stretches Se–O"}, {"frequency_cm-1": 843, "symmetry": "Ag", "relative_intensity": null, "raman_active": true, "kinetic_energy": "O 90%", "motion": "stretches Se–O symmetrically"}]}, "structure": {"cell": {"a": 4.672, "b": 6.799, "c": 7.368, "alpha": 92.66, "beta": 94.56, "gamma": 97.56}, "sites": [["La", "2i", 0.0498, 0.1484, 0.2588], ["Se", "2i", 0.1853, 0.3485, 0.777], ["O", "2i", 0.0375, 0.1845, 0.9262], ["O", "2i", 0.071, 0.5047, 0.2613], ["O", "2i", 0.1242, 0.1807, 0.5913], ["F", "2i", 0.4491, 0.8288, 0.7566]], "relaxed_in": "r²SCAN", "starting_structure": "a guess, made by putting other elements into another crystal's structure, and relaxing or resizing it with learned potentials"}, "ground_state": {"method": "r²SCAN", "program": "dft", "energy_above_hull_meV_per_atom": 57, "magnetic_order": "none"}, "notes_on_the_results": {"notes": ["The Born charges, as means over directions and each element's atoms, are 4.27 for La, 2.58 for Se, −1.81 for O and −1.41 for F. A line's dipole needn't follow from the mean Born charges, since their principal values run from 1.48 to 3.47 for Se, from −3.35 to −0.69 for O and from −2.69 to −0.70 for F.", "The remaining notes are on the crystal's structure and ground state.", "Another structure of this formula, one from the Materials Project in space group P2_1/c, lies 53 meV per atom below the crystal."]}, "run_times": {"this_property": ["r²SCAN DFPT Γ-point phonons, permittivity and Born charges with their ground state (12 atoms, 40 k-points, further k-points of its own for the field's response): 50 s on 16 vCPUs (Intel Xeon)."]}}